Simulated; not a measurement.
{"formula": "TlSrCrF6", "space_group": "Imma", "property": "magnetic ground state among collinear orders", "method": {"name": "r²SCAN+U (U = 1 eV on Cr)", "program": "dft", "known_error": "On oxides and halides with a U in our tests, it told rightly whether a magnet has a net moment or is an antiferromagnet in 158 of 184, missed measured ordered moments by 0.3 μB on average, and gave an order to 10 of 11 that really have none. Its competing phases and elements may have used any of our builds. Put on one zero, their energies agreed within 0.13 meV per atom in nine of ten, but about one magnetic run in fifty ended in another state."}, "notes": ["The moments are spins alone, and a site's is that within a sphere whose radius is about 0.4 of its atom's shortest bond.", "The values with spin–orbit coupling rest on a further run, with no atom moved and the spins started along c. All the others leave it out.", "In our tests on five chlorides and bromides, the gap in r²SCAN with a U was up to 1.5 eV too narrow. We have tested no fluoride, whose gap may be several eV too narrow."], "caution": "Some of these results are doubtful; see the notes after them.", "values": {"magnetic_order": "ferromagnetic", "kind_of_order_is_decided_in_this_method": false, "net_moment_μB_per_formula_unit": 3.0, "magnetisation_T": 0.24, "site_moments_μB": {"Cr": 2.39}, "with_spin_orbit": {"sizes_of_spin_moments_μB": {"Cr": 2.39}, "net_spin_moment_μB_per_formula_unit": 3.0}, "without_it_on_the_same_k_points": {"sizes_of_spin_moments_μB": {"Cr": 2.39}, "net_spin_moment_μB_per_formula_unit": 3.0}, "list_of_orders": [{"order": "spins opposed in none of the Cr–Cr pairs at 3.68 Å and all at 6.42 Å", "energy_meV_per_magnetic_atom": -0.1}, {"order": "spins opposed in none of the Cr–Cr pairs at 3.68 Å and half at 6.42 Å", "energy_meV_per_magnetic_atom": -0.1}, {"order": "parallel spins", "energy_meV_per_magnetic_atom": 0}, {"order": "spins opposed in half of the Cr–Cr pairs at 3.68 Å and half at 6.42 Å", "energy_meV_per_magnetic_atom": 0.7}, {"order": "spins opposed in all of the Cr–Cr pairs at 3.68 Å and all at 6.42 Å", "energy_meV_per_magnetic_atom": 1.3}]}, "structure": {"cell": {"a": 7.356, "b": 8.009, "c": 10.037}, "sites": [["Tl", "4e", 0, 0.25, 0.5969], ["Sr", "4a", 0, 0, 0], ["Cr", "4c", 0.25, 0.25, 0.25], ["F", "4e", 0, 0.25, 0.1863], ["F", "4e", 0, 0.25, 0.8745], ["F", "16j", 0.2125, 0.083, 0.3805]], "relaxed_in": "r²SCAN+U (U = 1 eV on Cr)", "starting_structure": "a calculated one from the Alexandria database"}, "ground_state": {"method": "r²SCAN+U", "program": "dft", "energy_above_hull_meV_per_atom": 36}, "notes_on_the_results": {"notes": ["By their coarse meshes of k-points, the list's energies can be several meV off.", "The magnetic order is undecided, since the lowest states are too close to rank with confidence. One of them has opposed spins and no net moment, and the values are for another. The pairs that F bridges at over 140° are Cr–F–Cr at 3.68 Å (142°).", "No state is clearly lower than this one, of those found from nine collinear starts. The list's distances and energies, per Cr, are from rougher runs with fewer k-points, on the structure relaxed from parallel spins. With the full k-points, and relaxed only where that promised a gain, the best other state lies 0.1 meV per Cr lower. That is so slight that parallel spins are shown by convention. The gap depends on the order: in r²SCAN+U and on the same k-points, another state, with opposed spins and no net moment, has a gap that is 0.16 eV wider. In the rougher runs, an opposed order at +1.3 meV per Cr has a gap in r²SCAN+U that is 0.47 eV wider than parallel spins'. The list leaves out further states, from +1.3 up."]}}